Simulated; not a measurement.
{"formula": "SrCo4O8", "space_group": "C2/m", "property": "band gap", "method": {"name": "HSE06, without phonons or spin–orbit coupling", "program": "dft", "known_error": "In our tests on 44 magnetic insulators of 3d metals, HSE06 missed the measured gap, mostly an edge of absorption, by 0.7 eV on average, and was usually too wide."}, "notes": ["Coordinates of k are in the reciprocal axes of the conventional cell.", "The remaining notes are on the crystal's structure and ground state.", "r²SCAN+U can choose the wrong magnetic order, or give one to a crystal that really has none.", "With a U, an order of the d orbitals can distort a crystal far more than it really does."], "values": {"band_gap_eV": 2.47, "gap_type": "indirect, but nearly direct", "valence_top_at": "zone-boundary point k = (1, 0, 0)", "conduction_bottom_at": "Γ", "least_direct_gap_eV": 2.5, "least_direct_gap_at": "zone-boundary point k = (1, 0, 0)", "sizes_of_the_largest_moments_within_atomic_spheres_μB": {"Co": 1.02}}, "structure": {"cell": {"a": 9.692, "b": 5.626, "c": 6.654, "beta": 117.9}, "sites": [["Sr", "2a", 0, 0, 0], ["Co", "2c", 0, 0, 0.5], ["Co", "2d", 0, 0.5, 0.5], ["Co", "4f", 0.25, 0.25, 0.5], ["O", "4i", 0.2214, 0, 0.662], ["O", "4i", 0.2776, 0, 0.3325], ["O", "8j", 0.0327, 0.25, 0.3344]], "relaxed_in": "r²SCAN+U (U = 2.3 eV on Co)", "starting_structure": "a calculated one, made by putting other elements into a structure from the Materials Project or the Crystallography Open Database and relaxing it with the learned potential PET-OMat"}, "ground_state": {"method": "r²SCAN+U", "program": "dft", "energy_above_hull_meV_per_atom": 29, "band_gap_eV": 1.48, "magnetic_order": "antiferromagnetic"}, "notes_on_the_results": {"notes": ["The remaining notes are on the crystal's structure and ground state.", "The crystal's relaxation began in space group R-3m with 13 atoms in the primitive cell, and didn't keep that symmetry."]}, "run_times": {"this_property": ["HSE06 single point with band energies (13 atoms, 48 k-points, bands at 5 k-points, spin-polarised): 63 s on 16 vCPUs (AMD EPYC)."]}}